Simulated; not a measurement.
{"title": "A matched pair for the selective deposition of HfO₂: HfCl₄, with SiMe₂Cl₂ as the inhibitor, on Ru(0001) and on HfO₂", "precursor": "HfCl₄ [hafnium tetrachloride]", "inhibitor": "SiMe₂Cl₂ [dichlorodimethylsilane]", "series": ["Selective deposition: HfCl₄ [hafnium tetrachloride], after each inhibitor, on two surfaces. The first is bare Ru(0001), and the second is amorphous HfO₂ with 6.7 OH per nm²"], "method": "Plane-wave PAW DFT, on periodic slabs. Learned potentials quenched any glass and proposed the poses and paths, and r²SCAN+rVV10 refined the lowest, so it gives the structures, bond lengths and charges. The other functionals' energies are single points on those structures, with hybrids only where the slab has a gap. A lower pose or path may exist, and only a few sorts of first reaction were searched. On a layer those were up to three sorts at what is left of the surface, and one attack on the inhibitor.", "known_errors": "Such calculations failed our test of whether they predict a measured selectivity. A kinetic rule, which we fixed beforehand, turned their energies into a call of growth on one surface, on the other, or with no selectivity. It was right for 22 of 50 published cases (44%), where always saying “no selectivity” is right for 25. Of the 25 selective cases it got 6 and had 3 backwards, and it called 9 of the other 25 selective. Where all the functionals agreed it was right for 19 of 38. On 24 further cases it got 11, as does that same guess. This tests the slabs, the energies and that rule together, and says nothing of any one energy's accuracy. The simpler comparisons of rates that are given here weren't tested themselves, and neither they nor the methods' agreement should be read as a forecast of whether or where a film grows. Each surface is one small, ideal patch, which is taken to stay as it is. A rate is that of the most reactive site that was found, however scarce, so a face with few such sites can seem as reactive as one with many. Steps, grain boundaries, dirt, later reactions, the precursor's decomposition in the gas and the growth of nuclei are left out, so a ratio of first steps' rates isn't a film's selectivity. This method's transition states missed our check against measurements: r²SCAN+rVV10 put 18 of 19, mostly of small molecules on silicon and metals, lower against the gas than experiments do, and was off by 0.38 eV on average (76% of their mean size, or 3.7 decades in a rate at 250 °C), and rev-vdW-DF2 by 0.30 eV (59%). A second check judged r²SCAN+rVV10's mean errors by pass marks that we fixed beforehand. Its measurements are mostly of small molecules, and its desorptions mostly of weakly bound ones, near 200 K. The 55 free-energy barriers to desorption from metals were 22% off, mostly too high, which passes, but is no better than guessing one value for all (rev-vdW-DF2 was 30% off, mostly too low, and misses). Without Au and Ag r²SCAN+rVV10's error is 32%, which would miss. The 31 on bare oxides and graphite were 18% off, which passes (rev-vdW-DF2 was 29% off, and misses). The 20 prefactors of desorption were 1.5 decades off, mostly too high, which only just passes, but is no better than guessing one value for all. The 16 free-energy barriers to a first reaction on metals were 26% off, mostly too low, which misses (rev-vdW-DF2 was 26% off, mostly too low, and misses). The 14 free-energy barriers to a layer's decomposition on metals were 51% off, mostly too high, which misses, and is no better than guessing one value for all (rev-vdW-DF2 was 50% off, and misses). The worst was four times too high, in a perfect layer that left its fragments no free site, and 3 more layers gave no value. The 10 chances that a precursor reacts at a collision were 4.2 decades off, too high in 8, which misses, and is no better than guessing one value for all (rev-vdW-DF2 was 4.0 decades off, too high in 8, and misses). About half of those references are our estimates from the dose that saturates a face, whereas the calculation is for its best site. The 12 chances that H₂ or CH₄ reacts at a collision with a metal were 1.6 decades off, too high in 12, which passes (rev-vdW-DF2 was 1.0 decades off, too high in 10, and passes). The 43 full layers' densities were 27% off, which misses. On metals the outcome was right for 42 of 43 molecules that react on heating, and 18 of 27 that leave whole, which misses. Another 5 of its slowest cases hadn't ended. No rate was checked for a precursor of Mo, Ru or Hf, on a native oxide, or for any precursor on a layer.", "definitions": "Energies are electronic ones, in eV, with no zero-point term. A binding energy, a top and a reaction energy count from the surface and the molecule apart, and are negative where they lie lower. A reaction's top is its highest saddle, or what stands in for one, and its products may lie higher still. Its barrier is that top above the whole molecule's bound state, as it's given. No barrier was searched between that state and the gas or a path's start, so the desorption barrier is taken as the binding's size. A reaction's values are those of the site where its path was followed, and its product may lie lower at another. A table of the fastest reaction's rates takes each method's own fastest at each temperature. Where an earlier saddle is given, though, it does lie between the gas and the bound state, and the top is the highest after it. But on a layer each reaction's way in from the gas was followed too, and gives the top where it's the harder step. A layer's loss counts from the intact layer, with any co-reactant apart. It's that of one of the better-held molecules, so a weaker one may go sooner, and the last ones later. A method that has no value for it is given r²SCAN+rVV10's in the fates. Those and the uptakes are a freshly dosed layer's, before any co-reactant. A star marks what is bound to the surface, and ·H a molecule or ligand that has taken up a hydrogen.", "rates": {"about": "Rates are by transition-state theory, from each named method's energies on r²SCAN+rVV10's structures, with a value for each temperature. The spread is the range of the methods' logarithms. rev-vdW-DF2 and optB88-vdW are close kin, so their agreement shows little. Gases are ideal, with their translation, rigid rotation, symmetry number and spin. Calculated vibrations are r²SCAN+rVV10's harmonic ones, of the whole molecule and of the surface's light atoms that it engages. A small imaginary one counts as real, and any under 50 cm⁻¹ is raised to that. Vibrations from the clean face are r²SCAN+rVV10's harmonic ones for the same sort of state without the inhibitor, so they leave out any entropy that crowding takes. Estimated vibrations come from a rule of ours, which turns a gas's rigid motions into soft vibrations and is fitted to calculated ones, so their prefactors are only typical ones. On 919 calculated states, most of them outside that fit, it misses the free energy's thermal part by 12% on average (about 13-fold in a rate at 280 °C), and by far more with bulky ligands, so it's shifted to match a like calculated state where there is one. Every site is taken to cover 0.2 nm², to match the calculated one, to ignore its neighbours and to trap each molecule that strikes it while it's empty. Desorption follows from that by detailed balance. Where an earlier saddle lies between the gas and the bound molecule, desorption has to cross that too. “At once” marks a constant over kT/h, about 10¹³ s⁻¹, where this theory fails and no spread is given. A reaction's rate is how fast an unreacted site is converted for good, if that were its only reaction. A product can fall back until its by-product leaves, or until a further step uses it up, which is assumed to take a second. Only the time that a site spends unreacted is counted, so a rate can exceed that step's. A layer's group that leaves as a molecule counts as lost only once it's in the gas. An H atom that splits off an arriving molecule on a metal is assumed not to return. The rate includes the wait for a molecule, so it can't exceed the collisions, and methods that all reach that limit may still differ on the barrier. Tunnelling, other conformers and a weakly bound molecule's free gliding are left out, so the spread isn't the whole error. These are single steps on an ideal face, and not rates of growth.", "celsius": [150, 250, 350], "pressures_Pa": {"precursor": 10, "inhibitor": 100}}, "surfaces": {"Ru(0001)": {"is": "bare Ru(0001)", "work_function_eV": {"r²SCAN+rVV10": 5.15}}, "HfO₂": {"is": "amorphous HfO₂ with 6.7 OH per nm²", "note": "This is one patch of 1.2 nm² of one glass, whose sites differ from each other and from other patches'.", "slab's_band_edges_from_the_vacuum_eV": {"r²SCAN+rVV10": {"highest_filled": -5.69, "lowest_empty": -1.4}, "HSE06-D3(BJ)": {"highest_filled": -6.39, "lowest_empty": -1.07}}}}, "precursor_on_the_clean_surfaces": {"Ru(0001)": {"cell": "1.01 nm², 64 atoms before the gas, 3×3 k-points and 510 eV", "whole_molecule": {"held_by": "4 bonds between its Hf and the face's Ru and 3 bonds between its Cl and the face's Ru", "shortest_distances_Å": {"its Hf to the face's Ru": 2.54, "its Cl to the face's Ru": 2.45}, "its_most_stretched_bond": "Hf–Cl, by 10%", "bader_charge_of_the_bound_molecule_e": -0.32, "binding_energy_eV": {"r²SCAN+rVV10": -2.91, "rev-vdW-DF2": -2.4, "optB88-vdW": -2.38, "spread": "0.53 eV (18%)"}, "vibrations": "calculated", "desorption": {"log10_prefactor_per_second_at_250_C": 17.1, "log10_rate_constant_per_second": {"r²SCAN+rVV10": [-16.3, -9.9, -5.6], "rev-vdW-DF2": [-10.2, -5.0, -1.4], "optB88-vdW": [-9.9, -4.7, -1.2], "spread": [6.4, 5.2]}}}, "fastest_reaction_by_r²SCAN+rVV10_at_250_C": {"equation": "HfCl₄ → HfCl₃* + Cl*", "doubts": ["Some of these results are doubtful; see the notes after them."], "sort": "scission of its Hf–Cl bond", "lengths_at_its_top_Å": {"Hf–Cl, parting": 4.21}, "bader_charge_of_the_gas's_atoms_at_its_end_e": -0.28, "reaction_energy_eV": {"r²SCAN+rVV10": -2.92, "rev-vdW-DF2": -2.41, "optB88-vdW": -2.32, "spread": "0.60 eV (21%)"}, "vibrations": "calculated", "log10_prefactor_per_second_at_250_C": 12.7, "notes_on_the_results": {"doubts": ["By r²SCAN+rVV10 at 250 °C its product mostly falls back, so its rate rests on the assumed further step, and would be higher if that is quicker, as when its parts move apart on the metal or one of them desorbs.", "Its saddle is very loose, or another motion's."]}}}, "HfO₂": {"cell": "1.19 nm², 105 atoms before the gas, 1×1 k-points and 540 eV", "whole_molecule": {"held_by": "2 bonds between its Hf and the face's O, 1 bond between its Cl and the face's Hf and 2 hydrogen bonds between its Cl and the face's H", "shortest_distances_Å": {"its Hf to the face's O": 2.13, "its Cl to the face's Hf": 2.75, "its Cl to the face's H": 2.24}, "its_most_stretched_bond": "Hf–Cl, by 9%", "bader_charge_of_the_bound_molecule_e": -0.12, "binding_energy_eV": {"r²SCAN+rVV10": -2.85, "rev-vdW-DF2": -2.36, "optB88-vdW": -2.59, "HSE06-D3(BJ)": -3.03, "ωB97M-V": -3.01, "spread": "0.67 eV (24%)"}, "vibrations": "calculated", "desorption": {"log10_prefactor_per_second_at_250_C": 17.6, "log10_rate_constant_per_second": {"r²SCAN+rVV10": [-15.0, -8.7, -4.5], "rev-vdW-DF2": [-9.2, -4.1, -0.6], "optB88-vdW": [-11.9, -6.3, -2.5], "HSE06-D3(BJ)": [-17.2, -10.5, -6.0], "ωB97M-V": [-16.9, -10.3, -5.9], "spread": [8.0, 6.4, 5.4]}}}, "fastest_reaction_by_r²SCAN+rVV10_at_250_C": {"equation": "O–H* + HfCl₄ → O–HfCl₃* + HCl", "sort": "exchange of its Cl with the face's O–H", "lengths_at_its_top_Å": {"O–H, parting": 1.39, "H–Cl, forming": 1.43, "Hf–O, forming": 1.88}, "desorption_barrier_of_the_by_product_eV": {"r²SCAN+rVV10": 0.39, "rev-vdW-DF2": 0.37, "optB88-vdW": 0.41, "HSE06-D3(BJ)": 0.42, "ωB97M-V": 0.34, "spread": "0.08 eV (21%)"}, "vibrations": "calculated", "log10_prefactor_per_second_at_250_C": 12.5}, "other_reactions": [{"equation": "HfCl₄ → HfCl₃* + Cl*", "r²SCAN+rVV10": {"reaction_energy_eV": -2.65}, "notes_on_the_results": {"doubts": ["At 250 °C its product mostly falls back."]}}]}}, "inhibitor_on_the_clean_surfaces": {"Ru(0001)": {"cell": "1.01 nm², 64 atoms before the gas, 3×3 k-points and 510 eV", "whole_molecule": {"held_by": "2 bonds between its Cl and the face's Ru", "shortest_distances_Å": {"its Cl to the face's Ru": 2.61}, "bader_charge_of_the_bound_molecule_e": 0.01, "binding_energy_eV": {"r²SCAN+rVV10": -0.9, "rev-vdW-DF2": -0.67, "optB88-vdW": -0.73, "spread": "0.23 eV (26%)"}, "vibrations": "calculated"}, "fastest_reaction_by_r²SCAN+rVV10_at_250_C": {"equation": "SiMe₂Cl₂ → C₂H₅Cl₂Si* + H*, by C–H scission", "doubts": ["Some of these results are doubtful; see the notes after them."], "sort": "scission of one of its C–H bonds", "lengths_at_its_top_Å": {"C–H, parting": 1.4}, "bader_charge_of_the_gas's_atoms_at_its_end_e": -0.63, "reaction_energy_eV": {"r²SCAN+rVV10": -1.48, "rev-vdW-DF2": -1.12, "optB88-vdW": -1.05, "spread": "0.43 eV (29%)"}, "vibrations": "calculated", "log10_prefactor_per_second_at_250_C": 12.0, "notes_on_the_results": {"doubts": ["By r²SCAN+rVV10 at 250 °C its H could return within a second, so its rate holds only if that H is carried off.", "Its reaction energy is that of a lower form of the product, to which no way was calculated."]}}, "other_reactions": [{"equation": "SiMe₂Cl₂ → SiC₂H₆* + Cl* + Cl*", "doubts": ["Some of these results are doubtful; see the notes after them."], "r²SCAN+rVV10": {"reaction_energy_eV": -3.36}, "notes_on_the_results": {"doubts": ["Its reaction energy is that of a lower form of the product, to which no way was calculated."]}}, {"equation": "SiMe₂Cl₂ → SiC₂H₆* + Cl* + Cl*, in which further bonds part too", "doubts": ["Some of these results are doubtful; see the notes after them."], "r²SCAN+rVV10": {"reaction_energy_eV": -3.39}, "notes_on_the_results": {"doubts": ["Bonds other than its own changed too, and the energies include that.", "Its reaction energy is that of a lower form of the product, to which no way was calculated."]}}]}}, "inhibitor_layers": {"Ru(0001)": {"form": "a layer of SiC₂H₅Cl₂ from SiMe₂Cl₂, held by C–Ru and Cl–Ru bonds (SiMe₂Cl₂ → SiC₂H₅Cl₂* + ½ H₂)", "molecules_in_the_cell": 4, "molecules_per_nm2": 2.5, "height_Å": 5.2, "bonds_to_the_face": {"Si–Ru": {"for_each_molecule": 0.2, "mean_Å": 2.29}, "C–Ru": {"for_each_molecule": 2.8, "mean_Å": 2.24}, "Cl–Ru": {"for_each_molecule": 1.2, "mean_Å": 2.62}}, "share_of_the_face_hidden_from_above": 0.82, "widest_opening_from_above_Å": 1.9, "widest_opening_with_one_missing_Å": 5.7, "energy_of_adding_the_first_eV": {"r²SCAN+rVV10": -0.85, "rev-vdW-DF2": -0.61, "optB88-vdW": -0.61, "spread": "0.24 eV (28%)"}, "loss_by_heat": {"doubts": ["Only the scission of one of each molecule's Si–C bonds was searched. Its other bonds may part far sooner.", "Some of these results are doubtful; see the notes after them."], "reaction_energy_eV": {"r²SCAN+rVV10": -1.34, "rev-vdW-DF2": -1.26, "optB88-vdW": -1.09, "spread": "0.25 eV (19%)"}, "vibrations": "estimated", "log10_rate_of_crossing_its_top_per_molecule_per_second": {"r²SCAN+rVV10": [12.9, 13.0, 13.1], "rev-vdW-DF2": [12.9, 13.0, 13.1], "optB88-vdW": [12.9, 13.0, 13.1], "spread": [0.0, 0.0, 0.0]}, "notes_on_the_results": {"doubts": ["No barrier was found on the path to its product.", "Bonds other than its own changed too, and the energies include that.", "In SiC₂H₅Cl₂* → SiCH₃Cl* + CH₂* + Cl* nothing was followed to the gas. Its products lie where the path ended, which may be far above their lowest places. So the molecule may decompose nearly as fast as it crosses that top.", "The layer stops before it's crowded, as one more molecule reacted further. Its open sites may make a loss far easier than in a denser layer.", "Of the layer's molecules, 1 broke further as it was packed. Only the others were tried, and the best held of those where the better-held half has none."]}}, "notes_on_the_results": {"doubts": ["With one more molecule, other bonds changed as DFT relaxed it, so a denser layer of further products may form."]}}, "HfO₂": {"form": "a layer of SiC₂H₆Cl from SiMe₂Cl₂, held by Si–O bonds, in place of some of the face's H (SiMe₂Cl₂ + H* → SiC₂H₆Cl* + HCl)", "molecules_in_the_cell": 4, "molecules_per_nm2": 3.3, "height_Å": 3.1, "bonds_to_the_face": {"Si–O": {"for_each_molecule": 1.0, "mean_Å": 1.63}}, "share_of_the_face_hidden_from_above": 0.86, "widest_opening_from_above_Å": 2.3, "widest_opening_with_one_missing_Å": 2.9, "face's_protons_left_in_the_cell": {"O–H": 4}, "energy_of_adding_the_first_eV": {"r²SCAN+rVV10": -0.65, "rev-vdW-DF2": -0.56, "optB88-vdW": -0.69, "HSE06-D3(BJ)": -0.73, "ωB97M-V": -0.7, "spread": "0.17 eV (26%)"}, "loss_by_heat": {"equation": "C₂H₆ClOSi* + H* → C₂H₇ClOSi", "doubts": ["Some of these results are doubtful; see the notes after them."], "vibrations": "calculated", "log10_rate_per_molecule_per_second": {"r²SCAN+rVV10": [1.8, 5.2, 7.2], "rev-vdW-DF2": [5.5, 7.8, 8.9], "optB88-vdW": [2.8, 6.0, 8.1], "HSE06-D3(BJ)": [0.3, 4.0, 6.4], "ωB97M-V": [-0.2, 3.5, 6.0], "spread": [5.7, 4.3, 2.9]}, "notes_on_the_results": {"doubts": ["Its saddle is very loose, or another motion's.", "The layer is crowded, in that its weakest molecule gains 0.7 eV less than a lone one in r²SCAN+rVV10. Any one molecule's loss can relieve that, so a fast loss may only thin the layer."]}}}}, "precursor_on_a_full_layer": {"HfO₂": {"note": "These take the layer as given, though r²SCAN+rVV10 doesn't show it to stay at 150 or 250 or 350 °C.", "cell": "1.19 nm², with 141 atoms in the slab and its layer, 1×1 k-points and a cutoff of 540 eV", "whole_molecule": {"held_by": "bonding of its Hf to an inhibitor's Cl", "shortest_distances_Å": {"its Hf to an inhibitor's Cl": 2.82}, "height_of_its_Hf_above_the_undisturbed_layer's_highest_heavy_atom_Å": -0.4, "bader_charge_of_the_bound_molecule_e": -0.04, "binding_energy_eV": {"r²SCAN+rVV10": -0.69, "rev-vdW-DF2": -0.56, "optB88-vdW": -0.82, "HSE06-D3(BJ)": -0.87, "ωB97M-V": -0.81, "spread": "0.31 eV (45%)"}, "vibrations": "estimated", "desorption": {"log10_prefactor_per_second_at_250_C": 18.2, "log10_rate_constant_per_second": {"r²SCAN+rVV10": [10.2, 11.8, 12.8], "rev-vdW-DF2": [11.7, 12.9, "at once"], "optB88-vdW": [8.6, 10.4, 11.7], "HSE06-D3(BJ)": [8.0, 9.9, 11.2], "ωB97M-V": [8.7, 10.5, 11.8], "spread": [3.7, 3.0, null]}}}, "fastest_reaction_by_r²SCAN+rVV10_at_250_C": {"equation": "O–H* + HfCl₄ → O–HfCl₃* + HCl", "doubts": ["Some of these results are doubtful; see the notes after them."], "sort": "exchange of its Cl with the face's O–H", "lengths_at_its_top_Å": {"O–H, parting": 1.44, "H–Cl, forming": 1.41, "Hf–O, forming": 2.11}, "desorption_barrier_of_the_by_product_eV": {"r²SCAN+rVV10": 0.26, "rev-vdW-DF2": 0.25, "optB88-vdW": 0.31, "HSE06-D3(BJ)": 0.28, "ωB97M-V": 0.26, "spread": "0.06 eV (23%)"}, "vibrations": "from the clean face and estimated", "log10_prefactor_per_second_at_250_C": 13.1, "notes_on_the_results": {"doubts": ["Other bonds changed too, or an inhibitor was pushed up, and the energies include that."]}}, "other_reactions": [{"equation": "HfCl₄ → HfCl₃* + Cl*", "doubts": ["Some of these results are doubtful; see the notes after them."], "notes_on_the_results": {"doubts": ["At 250 °C its product mostly falls back.", "Its saddle wasn't followed down to the reactants and the products.", "Other bonds changed too, or an inhibitor was pushed up, and the energies include that."]}}]}}, "precursor_on_a_layer_with_one_molecule_missing": {"HfO₂": {"note": "These take the layer as given, though r²SCAN+rVV10 doesn't show it to stay at 150 or 250 or 350 °C.", "cell": "1.19 nm², with 132 atoms in the slab and its layer, 1×1 k-points and a cutoff of 540 eV", "whole_molecule": {"held_by": "bonding of its Hf to the face's O, bonding of its Cl to the face's Hf, bonding of its Hf to an inhibitor's Cl and hydrogen bonding of its Cl to the face's H", "shortest_distances_Å": {"its Hf to an inhibitor's Cl": 2.72, "its Cl to the face's Hf": 2.71, "its Hf to the face's O": 2.1}, "height_of_its_Hf_above_the_undisturbed_layer's_highest_heavy_atom_Å": 0.0, "bader_charge_of_the_bound_molecule_e": -0.09, "binding_energy_eV": {"r²SCAN+rVV10": -1.22, "optB88-vdW": -1.1, "HSE06-D3(BJ)": -1.32, "ωB97M-V": -1.4}, "vibrations": "estimated", "desorption": {"log10_prefactor_per_second_at_250_C": 17.9, "log10_rate_constant_per_second": {"r²SCAN+rVV10": [3.6, 6.4, 8.2], "rev-vdW-DF2": [7.7, 9.6, 10.9], "optB88-vdW": [5.1, 7.5, 9.2], "HSE06-D3(BJ)": [2.4, 5.4, 7.4], "ωB97M-V": [1.5, 4.6, 6.8], "spread": [6.2, 5.0, 4.1]}}}, "fastest_reaction_by_r²SCAN+rVV10_at_250_C": {"equation": "O–H* + HfCl₄ → O–HfCl₃* + HCl", "sort": "exchange of its Cl with the face's O–H", "lengths_at_its_top_Å": {"O–H, parting": 1.78, "H–Cl, forming": 1.33, "Hf–O, forming": 1.96}, "vibrations": "calculated and from the clean face and estimated", "log10_prefactor_per_second_at_250_C": 13.1}, "other_reactions": [{"equation": "HfCl₄ → HfCl₃* + Cl*", "doubts": ["Some of these results are doubtful; see the notes after them."], "notes_on_the_results": {"doubts": ["At 250 °C its product mostly falls back.", "Its saddle is so flat that the precursor's and the reacting atoms' vibrations show no unstable mode, so it may be only a shoulder.", "Other bonds changed too, or an inhibitor was pushed up, and the energies include that."]}}, {"equation": "O–[C₂H₆ClSi]* + HfCl₄ → O–HfCl₃* + [C₂H₆ClSi]Cl, where the inhibitor's group is in square brackets", "doubts": ["Some of these results are doubtful; see the notes after them."], "notes_on_the_results": {"doubts": ["Its saddle wasn't followed down to the reactants and the products.", "Other bonds changed too, or an inhibitor was pushed up, and the energies include that."]}}]}}, "comparison": {"about": "These are calculated steps on ideal slabs, and no forecast of whether or where a film grows, even where the methods agree. A rule that we built on such steps called 22 of 50 published cases of selective deposition rightly (44%), where always saying “no selectivity” gets 25. What follows comes from the same states as the rates above. The precursor's uptake is how often an empty site gains it for at least a second. Where the bound molecule stays that long, every collision is assumed to count, less any that a calculated saddle before that state turns back. Otherwise it's the collisions times the chance of its likeliest reaction that leaves its central atom there. It has a range where a product can fall back or carry that atom off, or where the whole molecule, if it ignored its neighbours, would fill most sites but leaves within a second, as the further step that uses that state up takes a second or no time. Where r²SCAN+rVV10 has a by-product leave within that second, its calculated exit is the further step, and gives no range. By our own criterion the inhibitor stays where a lone molecule takes the layer's form within 100 s at 100 Pa, and then can't return to the gas within a second. A form that loses an H to a metal, or an acidic one to a bare metallic nitride's N or a metal's adsorbed O (whose hop to the metal is assumed), stays instead unless it's over 0.2 eV uphill in free energy, with that H adsorbed or gone as H₂ at 0.1 Pa, and always where we lack the H's energy. The layer is then taken to be complete, unless heat removes one of its molecules, or takes one over the top of a scission on a metal (other than a β hydrogen's), within a second, which may only thin it, and the precursor then has no rate. Nor has it where a form that wouldn't last crosses such a top, or loses one of two fragments other than H, sooner than it returns to the gas. Otherwise, where no form stays the surface is taken to be clean, though a few molecules may still break there, and where only another form does, whose layer wasn't calculated, the precursor has no rate. A layer is full by our own cut-off on what a further molecule gains, and a missing molecule's site is as it was before the inhibitor came. Further bonds, cross-links and reactions of a molecule's leftover ligands are left out, and only a few sorts of loss were searched. A form that has given off a by-product is assumed not to return, though on a hydroxylated oxide it might, by taking a neighbouring OH's proton.", "the_inhibitor's_fate": {"Ru(0001)": {"note": "These leave out a possible way of decomposing, which wasn't searched.", "r²SCAN+rVV10": ["thins or decomposes", "thins or decomposes", "thins or decomposes"], "rev-vdW-DF2": ["thins or decomposes", "thins or decomposes", "thins or decomposes"], "optB88-vdW": ["thins or decomposes", "thins or decomposes", "thins or decomposes"]}, "HfO₂": {"r²SCAN+rVV10": ["thins or decomposes", "thins or decomposes", "thins or decomposes"], "rev-vdW-DF2": ["thins or decomposes", "thins or decomposes", "thins or decomposes"], "optB88-vdW": ["thins or decomposes", "thins or decomposes", "thins or decomposes"], "HSE06-D3(BJ)": ["thins or decomposes", "thins or decomposes", "thins or decomposes"], "ωB97M-V": ["stays", "thins or decomposes", "thins or decomposes"]}}, "log10_of_the_precursor's_uptake_on_Ru(0001)_over_that_on_HfO₂": {"without the inhibitor": {"r²SCAN+rVV10": [0.0, 0.0, 0.0], "rev-vdW-DF2": [0.0, 0.0, 0.0], "optB88-vdW": [0.0, 0.0, 0.0], "spread": [0.0, 0.0, 0.0]}}, "at_250_C": {"the inhibitor": "By r²SCAN+rVV10, on Ru(0001) the inhibitor thins or decomposes, and on HfO₂ it thins or decomposes. On Ru(0001) the layer's form lasts only if the H that it loses is carried off. On Ru(0001) heat breaks up a better-held molecule of the layer in very roughly 10^-13 s (SiC₂H₅Cl₂* → SiCH₃Cl* + CH₂* + Cl*, -1.3 eV), though its fragments may rejoin. What that leaves can differ from the calculated gap. On Ru(0001) 1 of the layer's 4 molecules broke further as it was packed. On HfO₂ heat removes a better-held molecule of the layer in very roughly 10^-5 s (C₂H₆ClOSi* + H* → C₂H₇ClOSi, +1.6 eV), which may only thin it, as it's crowded. What that leaves can differ from the calculated gap.", "without the inhibitor": "By r²SCAN+rVV10, on Ru(0001) the precursor binds by 2.9 eV and stays, and is assumed to be taken up at every collision, which is an upper limit, as any barrier on its way in is left out. On HfO₂ the precursor binds by 2.8 eV and stays, and is assumed to be taken up at every collision, which is an upper limit, as any barrier on its way in is left out. Its calculated uptake is within tenfold on the two by all 3 methods. It's over 1 s⁻¹ on both by all 3 methods."}}}